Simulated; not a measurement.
{"formula": "Ba5SnS6", "space_group": "C2/m", "property": "relaxed structure and formation energy", "method": {"name": "r²SCAN+rVV10", "program": "dft"}, "notes": ["A learned potential took the relaxation's first steps, and DFT finished it. No distortion of lower symmetry was looked for, except any that an order of spins or orbitals brings, so the crystal may be unstable against one.", "The values with spin–orbit coupling rest on a further run, with no atom moved. All the others leave it out.", "The hull is built from a list of measured and predicted phases of these elements, in the same method. Most of those were relaxed by a learned potential and then loosely by DFT, which in a few left the potential's cell as it was.", "A label such as Ba1 counts that element's sites, in the structure's order.", "The formation energy is relative to bcc Ba, grey Sn and orthorhombic S₈.", "Our list of phases has no other structure of this formula, so none was compared.", "The gap in r²SCAN+rVV10 is typically 20 to 30% too narrow, by our tests."], "structure": {"cell": {"a": 7.722, "b": 13.371, "c": 7.716, "beta": 109.48}, "sites": [["Ba", "2a", 0, 0, 0], ["Ba", "4g", 0, 0.3341, 0], ["Ba", "4h", 0, 0.1668, 0.5], ["Sn", "2d", 0, 0.5, 0.5], ["S", "4i", 0.2583, 0, 0.744], ["S", "8j", 0.2431, 0.3384, 0.7445]], "relaxed_in": "r²SCAN+rVV10", "before_relaxation": {"source": "a calculated one from the Alexandria database", "space_group": "C2/m", "cell": {"a": 7.802, "b": 13.515, "c": 7.794, "beta": 109.46}, "sites": [["Ba", "2a", 0, 0, 0], ["Ba", "4g", 0, 0.3347, 0], ["Ba", "4h", 0, 0.167, 0.5], ["Sn", "2d", 0, 0.5, 0.5], ["S", "4i", 0.258, 0, 0.7437], ["S", "8j", 0.2435, 0.3383, 0.7449]]}}, "values": {"formation_energy_eV_per_atom": -2.088, "energy_above_hull_meV_per_atom": 55, "cohesive_energy_eV_per_atom": 4.84, "band_gap_eV": 2.06, "gap_is_direct": false, "least_direct_gap_eV": 2.27, "density_g_per_cm3": 4.41, "volume_Å3_per_atom": 31.29, "magnetic_order": "none", "formation_energy_with_spin_orbit_eV_per_atom": -2.086, "band_gap_with_spin_orbit_eV": 2.06, "least_direct_gap_with_spin_orbit_eV": 2.27, "dimensions_of_bonding": 3, "is_polar": false, "nearest_neighbours_Å": {"Sn–S": 3.06, "Ba–S": 3.14}, "neighbours": {"Ba1": "6 S (4 at 3.14 and 2 at 3.24 Å) [BaS₆ octahedron, angles 87 to 93°]", "Ba2": "6 S (4 at 3.14 and 2 at 3.25 Å) [BaS₆ octahedron]", "Ba3": "6 S at 3.16 Å [BaS₆ octahedron]", "Sn": "6 S at 3.06 Å [SnS₆ octahedron]", "S1": "1 Sn at 3.06 Å and 5 Ba (2 at 3.14, 2 at 3.16 and 1 at 3.24 Å)", "S2": "1 Sn at 3.06 Å and 5 Ba (2 at 3.14, 2 at 3.16 and 1 at 3.25 Å)"}, "lowest_mixture_of_other_formulas": [{"formula": "BaS", "space_group": "Fm-3m", "share_of_atoms": 0.667, "formation_energy_eV_per_atom": -2.448, "structure_is_from": "the Materials Project"}, {"formula": "BaSnS2", "space_group": "P2_1/c", "share_of_atoms": 0.333, "formation_energy_eV_per_atom": -1.53, "structure_is_from": "the Materials Project"}], "energy_above_that_mixture_meV_per_atom": 55}, "notes_on_the_results": {"notes": ["Through their 6 S, Ba1 and Ba2 each share edges with 10 Ba and 2 Sn, and corners with 4 Ba (Ba–S–Ba 177°) and 2 Sn. Through its 6 S, Ba3 shares edges with 9 Ba and 3 Sn, and corners with 6 Ba (Ba–S–Ba 177°). Through its 6 S, Sn shares edges with 12 Ba, and corners with 6 Ba.", "The relaxed crystal is itself among the listed phases, one from Alexandria.", "No moments survive from a start with parallel spins.", "The band gap is indirect, from the zone-boundary point k = (0, 0, 0.5) to the zone-boundary point k = (0.5, 0.5, −0.5). The least direct gap lies at a point near k = (0.11, 1, −0.11). Here k is in the reciprocal axes of the conventional cell."], "on_the_method": {"known_error": "On compounds with a large volume per atom in our tests, it missed measured formation enthalpies by 0.06 eV per atom and volumes by 1.7% on average. Its competing phases and elements may have used any of our builds. Put on one zero, their energies agreed within 0.13 meV per atom in nine of ten, but about one magnetic run in fifty ended in another state."}}, "run_times": {"relaxation_and_ground_state": ["The learned potential PET-MAD, first guess at the structure, which DFT may not use (12 atoms): 10 s on 4 vCPUs (AMD EPYC).", "r²SCAN+rVV10 single point, 2 runs (12 atoms, 3×3×3 k-mesh): 11 s and 17 s (spin-polarised) on 4 vCPUs (AMD EPYC).", "r²SCAN+rVV10 relaxation, 2 runs (12 atoms): 10 s (3×3×3 k-mesh, 5 steps) and 11 s (5×5×5 k-mesh, 2 steps) on 16 vCPUs (AMD EPYC).", "r²SCAN+rVV10 single point with band energies, 2 runs (12 atoms, 3×3×3 k-mesh): 11 s (bands at 81 k-points) and 13 s (bands at 80 k-points) on 16 vCPUs (AMD EPYC).", "r²SCAN+rVV10 single point with band energies (12 atoms, 3×3×3 k-mesh, bands at 11 k-points): 13 s on 4 vCPUs (AMD EPYC).", "r²SCAN+rVV10+SOC single point with band energies (12 atoms, 3×3×3 k-mesh, bands at 11 k-points): 10 s on 16 vCPUs (AMD EPYC).", "Together these used 18 vCPU-minutes."]}}